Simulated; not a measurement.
{"formula": "Sc2RuPt", "space_group": "P4/mmm", "property": "orbital make-up of the electronic states", "method": {"name": "r²SCAN, with Löwdin's projections of the states", "program": "our DFT code", "known_error": "In our tests on 61 crystals, our DFT code and VASP agreed within 0.05 eV on a centre and 1 point on a share nine times in ten, but another choice of orbitals often changes a share by 10 to 60% of itself, and typically moves a centre by 0.1 eV, or by 0.3 for an early metal's d and 0.7 for a metal's p."}, "notes": ["Our DFT code projects the states on free atoms' orbitals, made orthogonal by Löwdin's method, and our own script averages over energy, so counts and shares are approximate.", "A shell's centre is the mean energy of the middle 80% of its filled states, over all its element's atoms, and its marks are the means around their 10% and 90% points. Its count includes its share of the bonds, so a formally empty shell has one too.", "Energies are from the Fermi level, and states are counted down to −12 eV, or −17 for Sc 3d. A shell may have gaps between its marks, so its centre is a mean and needn't be a level. Weight in a distant band can pull a mark far out, and the centre too.", "Densities of states are of both spins, and are converged to about 5%, except beside narrow peaks and in dips. Those at the Fermi level are averaged over about 0.1 eV, so beside a steep edge they take in its tail.", "The rest of the states lies in shells that aren't named, such as most elements' outer s, or in no orbital, as between the atoms. Most metals' empty p shells aren't projected on, so their neighbours' counts and shares take in part of that weight.", "The d shell of Sc is wide enough to take in part of the neighbours' states, so its weight in the filled states and at the Fermi level can be too high.", "These states are calculated without spin–orbit coupling, which would split Pt 5d."], "caution": "The crystal's structure or ground state is in some doubt; see the notes after the results.", "structure": {"cell": {"a": 4.512, "c": 3.308}, "sites": [["Sc", "2e", 0, 0.5, 0.5], ["Ru", "1a", 0, 0, 0], ["Pt", "1c", 0.5, 0.5, 0]], "relaxed_in": "r²SCAN", "starting_structure": "a calculated one from the Open Quantum Materials Database"}, "values": {"filled_shells": {"Sc 3d": {"electrons_per_atom": 1.8, "centre_eV": -2.5, "lower_mark_eV": -4.7, "upper_mark_eV": -0.6}, "Ru 4d": {"electrons_per_atom": 7.6, "centre_eV": -1.94, "lower_mark_eV": -3.6, "upper_mark_eV": -1.1}, "Pt 5d": {"electrons_per_atom": 8.9, "centre_eV": -3.99, "lower_mark_eV": -4.8, "upper_mark_eV": -2.4}}, "states_at_the_fermi_level_per_eV_per_atom": 0.25, "mean_states_per_eV_per_atom_in_ranges_from_the_fermi_level": {"−1.5 to 0 eV": 0.73, "−0.3 to 0 eV": 0.3, "0 to 0.3 eV": 0.22, "0 to 1.5 eV": 0.56}, "shares_at_the_fermi_level_percent": {"Sc 3d": 41, "Ru 4d": 13, "Pt 5d": 9, "the rest": 37}, "states_at_the_fermi_level_per_eV_per_atom_of_its_element": {"Sc 3d": 0.2, "Ru 4d": 0.13, "Pt 5d": 0.093}}, "ground_state": {"method": "r²SCAN", "program": "our DFT code", "energy_above_hull_meV_per_atom": 11, "magnetic_order": "none"}, "notes_on_the_results": {"notes": ["Within 1.5 eV of the Fermi level the density of states, per eV and atom and averaged over about 0.1 eV, is highest (1.55) at the lower end of that range. Within 1.5 eV of the Fermi level it is lowest (0.22) at +0.15 eV.", "The remaining notes are on the crystal's structure and ground state.", "The crystal lies 11 meV per atom above another structure of this formula, one from Alexandria in space group P4/mmm too but with its atoms arranged differently."]}, "run_times": {"this_property": ["Our DFT code, r²SCAN single point with density of states (4 atoms, 704 k-points, 4,500-point k-mesh for the density of states): 13 s on 4 vCPUs (AMD EPYC)."]}}